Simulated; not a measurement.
{"formula": "CdFe2O4", "space_group": "Fd-3m", "property": "relaxed structure and ground state", "method": {"name": "revPBE+D3", "program": "dft", "in_general": "The crystal is relaxed with density functional theory in a plane-wave PAW code, using revPBE+D3, with spin. That is revPBE, a GGA functional, with the D3(BJ) correction for dispersion forces. DFT starts from a learned potential's guess (PET-MAD or PET-OMat) where that lies near the starting structure, and from the starting structure too where the guess goes far. A few collinear magnetic orders are tried wherever a moment survives, and the relaxation keeps the starting symmetry unless such an order lowers it. All this is at 0 K, for perfectly ordered crystals, without zero-point energy, spin–orbit coupling or a Hubbard U."}, "structure": {"origin_choice": 2, "cell": {"a": 8.752}, "sites": [["Cd", "8a", 0.125, 0.125, 0.125], ["Fe", "16d", 0.5, 0.5, 0.5], ["O", "32e", 0.2677, 0.2677, 0.2677]], "relaxed_in": "revPBE+D3", "starting_structure": "a calculated one from the Materials Project", "before_relaxation": {"space_group": "Fd-3m", "origin_choice": 2, "cell": {"a": 8.736}, "sites": [["Cd", "8a", 0.125, 0.125, 0.125], ["Fe", "16d", 0.5, 0.5, 0.5], ["O", "32e", 0.2672, 0.2672, 0.2672]]}}, "values": {"volume_Å3_per_atom": 11.97, "density_g_per_cm3": 5.71, "formation_energy_eV_per_atom": -1.076, "band_gap_eV": 0.55, "least_direct_gap_eV": 0.61, "magnetic_order": "antiferromagnetic", "net_spin_moment_μB_per_formula_unit": 0.0, "largest_atomic_spin_moment_μB": 3.65}, "notes_on_the_results": {"notes": ["Relaxed CdFe₂O₄: space group Fd-3m, 14 atoms in the primitive cell, 11.97 Å³ per atom, 5.71 g/cm³", "Neighbours: Cd has 4 O at 2.16 Å [CdO₄ tetrahedron]. Fe has 6 O at 2.04 Å [FeO₆ octahedron, angles 81 to 99°]. O has 3 Fe at 2.04 Å and 1 Cd at 2.16 Å. The shortest Fe–Fe distance is 3.09 Å, Cd–Fe 3.63 Å and Cd–Cd 3.79 Å.", "Formation energy: −1.076 eV per atom, from hcp Cd (space group P6_3/mmc), ferromagnetic bcc Fe (space group Im-3m) and O₂ molecules.", "Magnetism: antiferromagnetic, with no net moment. Spins are opposed in 2/3 of the Fe–Fe pairs at 3.09 Å. The spins form (210) layers 1.0 Å apart, two up and two down. The moments within atomic spheres, whose radii are about 0.4 of each atom's shortest bond and so grow with it, are Fe ±3.65, O ±0.07 μB.", "This is the lowest state found from six collinear starts. On the structure relaxed from parallel spins, rougher runs with fewer k-points give the states these energies in meV per Fe, by the share of Fe–Fe pairs that are opposed: this order (2/3 at 3.11 Å and 1/3 at 5.38 Å), −148; 2/3 at 3.11 Å and 2/3 at 5.38 Å, −137; half at 3.11 Å and half at 5.38 Å, −103; 1/3 at 3.11 Å and 2/3 at 5.38 Å, −96; parallel, 0. With each relaxed and with the full k-points, this state lies 161 meV per Fe below parallel spins. The list leaves out the state without moments, which lies at +690. In the list, the state at 0 is a metal.", "This order strains the crystal by up to 1.3% and shifts atoms by up to 0.02 Å, which is averaged out in the structure above. Before that averaging, Fe has 6 O (2 at 2.03, 2 at 2.04 and 2 at 2.06 Å).", "Band gap (revPBE+D3): 0.55 eV, indirect. The least direct gap is 0.61 eV. That is in the zone of the magnetic cell, which is twice as large as the crystal's primitive cell and folds its bands."]}, "run_times": {"this_calculation": ["revPBE+D3 single point, 12 runs: from 5 s (14 atoms, 5×5×5 k-mesh, light settings) to 28 s (28 atoms, 108 k-points, spin-polarised) on 4 vCPUs, summing to 2.7 min.", "revPBE+D3 single point (28 atoms, 256 k-points, spin-polarised): 32 s on 16 vCPUs (AMD EPYC).", "revPBE+D3 relaxation, 2 runs (14 atoms, 6×6×6 k-mesh): 11 s (6 steps) and 15 s (spin-polarised, 5 steps) on 4 vCPUs (Intel Xeon).", "revPBE+D3 relaxation, 2 runs (28 atoms, spin-polarised): 26 s (64 k-points, 5 steps) and 46 s (108 k-points, 6 steps) on 16 vCPUs (Intel Xeon).", "revPBE+D3 single point with band energies, 3 runs (28 atoms, 108 k-points, spin-polarised): from 18 s (bands at 6 k-points) to 61 s (bands at 62 k-points) on 16 vCPUs, summing to 1.9 min.", "s-dftd3, D3 dispersion energies at several volumes (14 atoms): 1 s on 4 vCPUs (AMD EPYC).", "Together these used 70 vCPU-minutes."]}}